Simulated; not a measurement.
{"formula": "CeAgO(AsO4)", "space_group": "C2/c", "property": "spin–orbit splittings at the band edges", "method": {"name": "r²SCAN with spin–orbit coupling", "program": "dft", "known_error": "In our tests on 11 semiconductors with no atom heavier than tellurium, r²SCAN's split-off energies were typically 5% under the measured ones (in Carrier and Wei, arXiv:cond-mat/0403409), while its gaps are usually too narrow, and its spin splittings have had only one test against measurement (Sakano et al., arXiv:1205.3005)."}, "notes": ["The bands, and so the gap, were made self-consistent with spin–orbit coupling, with no atom moved.", "The crystal has an inversion, which with time reversal keeps every level twofold, so no band's spins are split.", "Coordinates of k are in the reciprocal axes of the conventional cell.", "The remaining notes are on the crystal's structure and ground state.", "r²SCAN puts Cu's and Ag's filled d levels too high, so such a compound's gap is typically 0.8 to 1.5 eV too narrow, and can close."], "structure": {"cell": {"a": 7.648, "b": 9.182, "c": 8.028, "beta": 115.27}, "sites": [["Ag", "4e", 0, 0.3217, 0.25], ["Ce", "4a", 0, 0, 0], ["As", "4e", 0, 0.6628, 0.25], ["O", "4e", 0, 0.0807, 0.25], ["O", "8f", 0.08, 0.2314, 0.6253], ["O", "8f", 0.1742, 0.4511, 0.8912]], "relaxed_in": "r²SCAN", "starting_structure": "a calculated one from the Alexandria database"}, "values": {"r²SCAN_gap_without_the_coupling_eV": 1.64, "r²SCAN_gap_with_the_coupling_eV": 1.48, "valence_top_at": "near k = (0.67, 0, −0.67)", "conduction_bottom_at": "zone-boundary point k = (0, 1, 0)", "valence_spin_splitting_meV": 0, "valence_spin_splitting_coefficient_α_eV_Å": 0, "conduction_spin_splitting_meV": 0, "conduction_spin_splitting_coefficient_α_eV_Å": 0}, "ground_state": {"method": "r²SCAN", "program": "dft", "energy_above_hull_meV_per_atom": 35, "magnetic_order": "none"}, "notes_on_the_results": {"notes": ["Without the coupling, neither edge is a threefold level that lies clear of the other bands, so no split-off energy is given."]}, "run_times": {"this_property": ["r²SCAN+SOC single point with band energies (16 atoms, 36 k-points, with a search for the band edges over many further k-points): 29 s on 16 vCPUs (Intel Xeon)."]}}